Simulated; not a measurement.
{"formula": "BaScS2F", "space_group": "P4/mmm", "property": "band gap under pressure", "method": {"name": "r²SCAN, from cells of slightly less and more volume with the shape and atoms relaxed, at 0 K", "program": "dft", "known_error": "In our tests of r²SCAN on nine mostly stiff crystals without moments, the gap's dE/d ln V was on average 1.0 eV from the measured one and its dE/dP 7 meV per GPa, though a soft crystal's error per GPa can be many times that."}, "notes": ["The remaining notes are on the crystal's structure and ground state.", "The gap in r²SCAN is typically 20 to 30% too narrow, by our tests."], "caution": "Some of these results are doubtful; see the notes after them.", "structure": {"cell": {"a": 5.106, "c": 4.153}, "sites": [["Ba", "1a", 0, 0, 0], ["Sc", "1d", 0.5, 0.5, 0.5], ["S", "2e", 0, 0.5, 0.5], ["F", "1c", 0.5, 0.5, 0]], "relaxed_in": "r²SCAN", "starting_structure": "a calculated one from the Alexandria database"}, "values": {"gap_slope_with_pressure_meV_per_GPa": -7.7, "gap_slope_with_log_volume_eV": 0.59, "least_direct_gap_slope_with_log_volume_eV": 1.0, "hydrostatic_bulk_modulus_GPa": 75.8}, "ground_state": {"method": "r²SCAN", "program": "dft", "energy_above_hull_meV_per_atom": 0, "band_gap_eV": 1.63, "magnetic_order": "none"}, "notes_on_the_results": {"notes": ["With 2% less and more volume (steps of 0.02 in ln V), and the shape and atoms relaxed, the pressure changes by +1.58 and −1.45 GPa, which is a bulk modulus of 75.8 GPa. Each 1% of volume changes a by 0.34% and c by 0.32%.", "The r²SCAN gap changes by −13 meV when squeezed and by +10 meV when stretched, so dE/d ln V is 0.59 eV and dE/dP is −7.7 meV per GPa.", "The least direct gap changes by −22 meV when squeezed and by +18 meV when stretched, so its dE/d ln V is 1.00 eV and its dE/dP is −13.2 meV per GPa.", "A slope of under 1 eV in the volume is within the method's error, so even its sign is unsure."]}, "run_times": {"this_property": ["r²SCAN relaxation in a fixed cell, 5 runs (5 atoms, 350 k-points, 1 step): 12 to 13 s each on 4 vCPUs (Intel Xeon), summing to 63 s.", "r²SCAN single point with band energies, 3 runs (5 atoms, 96 k-points, bands at 38 k-points): 7 to 8 s each on 4 vCPUs (AMD EPYC), summing to 22 s.", "Together these used 5.7 vCPU-minutes."]}}